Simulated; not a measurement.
{"formula": "AgRuO3", "space_group": "Pmmm", "property": "electric field gradients and quadrupole couplings", "method": {"name": "r²SCAN", "program": "dft", "known_error": "In our tests on 74 crystals, none a known magnet or with a U, 83 quadrupole couplings lay typically 10% from the measured ones, but small ones can be far off, and in four salts with nearly degenerate d orbitals Fe's Mössbauer splittings were mostly 1.6 to 3 times too large."}, "notes": ["The gradients are for atoms at rest. Vzz is the tensor's principal value of largest size. A coupling is the size of eQVzz/h, for the isotope's tabulated quadrupole moment Q (Stone, IAEA, INDC(NDS)-0833, 2021). A site's number counts its element's sites in the structure's order.", "The gradients are those of the magnetic state, whose order, uneven filling of the orbitals or slight distortion can give a site a gradient or an asymmetry that the structure's symmetry forbids. Where it makes a site's atoms differ, the largest is given. An NQR line leaves out the hyperfine field of that order, which would split it.", "The remaining notes are on the crystal's structure and ground state.", "Without a U, r²SCAN can turn an insulating oxide or halide with moments into a metal.", "r²SCAN can give a metal moments that are too large, or that the real one lacks, and can choose the wrong order."], "caution": "Some of these results are doubtful; see the notes after them.", "values": {"sites": {"Ag": {"Vzz_1e21_V_per_m2": 12.5, "asymmetry": 0.67}, "Ru": {"Vzz_1e21_V_per_m2": -1.01, "asymmetry": 0.48, "isotope": "101Ru", "quadrupole_coupling_size_MHz": 11.3, "highest_NQR_line_MHz": 3.25}, "O1": {"Vzz_1e21_V_per_m2": 3.8, "asymmetry": 0.44, "Vzz_axis": "along b (towards a neighbouring Ru)", "isotope": "17O", "quadrupole_coupling_size_MHz": 2.35, "highest_NQR_line_MHz": 0.681}, "O2": {"Vzz_1e21_V_per_m2": 1.73, "asymmetry": 0.35, "Vzz_axis": "along a", "isotope": "17O", "quadrupole_coupling_size_MHz": 1.07, "highest_NQR_line_MHz": 0.315}}}, "structure": {"cell": {"a": 3.056, "b": 3.669, "c": 5.344}, "sites": [["Ag", "1a", 0, 0, 0], ["Ru", "1h", 0.5, 0.5, 0.5], ["O", "1d", 0.5, 0, 0.5], ["O", "2r", 0, 0.5, 0.2542]], "relaxed_in": "r²SCAN", "starting_structure": "a calculated one from the Alexandria database"}, "ground_state": {"method": "r²SCAN", "program": "dft", "energy_above_hull_meV_per_atom": 14, "magnetic_order": "antiferromagnetic"}, "notes_on_the_results": {"notes": ["By Löwdin's projections, O1's p orbital along the axis of Vzz holds 1.53 electrons, and the two across it 1.63 each on average; O2's p orbital along the axis of Vzz holds 1.60 electrons, and the two across it 1.65 each on average. These counts move charge from anions to cations, so they compare only between sites with like neighbours, and to about 0.03 electron. In our tests an imbalance of under 0.2 electron followed the gradient poorly.", "At Ag and Ru, a coarser mesh of k-points may change the gradient by up to a quarter, or by 0.04 × 10²¹ V/m² where it is small.", "The remaining notes are on the crystal's structure and ground state.", "The crystal lies 14 meV per atom above another structure of this formula, one from our own calculations in space group R-3c.", "The ground state leaves out spin–orbit coupling, which is strong on Ru, and can change or remove the moments, and with them the order and any gap."]}, "run_times": {"this_property": ["r²SCAN single point with electric field gradients, 2 runs (10 atoms, spin-polarised): 22 s (1,764 k-points) and 31 s (3,564 k-points) on 16 vCPUs (AMD EPYC).", "r²SCAN single point (10 atoms, 768 k-points, spin-polarised): 11 s on 16 vCPUs (AMD EPYC).", "Together these used 17 vCPU-minutes."]}}